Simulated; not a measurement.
{"formula": "Ag3SbBr2F6", "space_group": "C2/m", "property": "band gap", "method": {"name": "HSE06, without phonons or spin–orbit coupling, but for the values that name the coupling", "program": "dft", "known_error": "In our tests on 80 compounds of Cu or Ag, HSE06 missed the measured gap by 0.35 eV on average, and was usually too narrow."}, "notes": ["The change that spin–orbit coupling makes to the gap is from HSE06 made self-consistent with it.", "Coordinates of k are in the reciprocal axes of the conventional cell."], "values": {"band_gap_eV": 2.76, "gap_type": "indirect, but nearly direct", "valence_top_at": "zone-boundary point k = (1, 0, −0.5)", "conduction_bottom_at": "Γ", "least_direct_gap_eV": 2.77, "least_direct_gap_at": "Γ", "band_gap_with_spin_orbit_eV": 2.74, "least_direct_gap_with_spin_orbit_eV": 2.76}, "structure": {"cell": {"a": 13.752, "b": 7.054, "c": 4.722, "beta": 92.15}, "sites": [["Ag", "2a", 0, 0, 0], ["Ag", "4f", 0.25, 0.25, 0.5], ["Sb", "2d", 0, 0.5, 0.5], ["Br", "4i", 0.1865, 0, 0.1392], ["F", "4i", 0.3896, 0, 0.7284], ["F", "8j", 0.0602, 0.3072, 0.7266]], "relaxed_in": "r²SCAN", "starting_structure": "a calculated one from the Alexandria database"}, "ground_state": {"method": "r²SCAN", "program": "dft", "energy_above_hull_meV_per_atom": 2, "band_gap_eV": 1.84, "band_gap_with_spin_orbit_eV": 1.82, "magnetic_order": "none"}, "run_times": {"this_property": ["HSE06 single point with band energies (12 atoms, 48 k-points, bands at 2 k-points): 12 s on 16 vCPUs (AMD EPYC).", "HSE06 single point (12 atoms, 24 k-points): 11 s on 16 vCPUs (Intel Xeon).", "HSE06+SOC single point (12 atoms, 24 k-points): 35 s on 16 vCPUs (AMD EPYC).", "Together these used 15 vCPU-minutes."]}}